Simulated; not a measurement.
{"formula": "Ba6PdAg2Au", "space_group": "P2_1/c", "property": "plasma frequency and Fermi velocity", "method": {"name": "r²SCAN", "program": "The DFT code and BoltzTraP2 26.3.1", "known_error": "In our tests on 28 metals, its plasma frequencies missed the measured ones by 13% in the median and were mostly too high, most of all in the magnets Fe and FeSn, at 1.7 and 2.6 times the measured."}, "notes": ["BoltzTraP2 interpolated the bands from 1410 irreducible k-points. The sums over the Fermi surface are at 300 K, without spin–orbit coupling. The plasma frequency is Drude's, unscreened. All electrons are taken to have one mean free path λ, which isn't calculated. Correlations that make electrons heavier are left out."], "structure": {"cell": {"a": 8.035, "b": 8.835, "c": 14.289, "beta": 123.45}, "sites": [["Ba", "4e", 0.1007, 0.0424, 0.2456], ["Ba", "4e", 0.2393, 0.6861, 0.0694], ["Ba", "4e", 0.387, 0.1764, 0.0678], ["Pd", "2a", 0, 0, 0], ["Ag", "4e", 0.3035, 0.1095, 0.7538], ["Au", "2d", 0.5, 0, 0.5]], "relaxed_in": "r²SCAN", "starting_structure": "a calculated one from the Alexandria database"}, "values": {"plasma_frequency_eV": 1.69, "rms_fermi_velocity_1e5_m_per_s": 2.64, "resistivity_times_mean_free_path_1e-16_ohm_m2": 48.8, "lowest_plasma_frequency_eV": 1.46, "highest_plasma_frequency_eV": 1.91, "resistivity_times_mean_free_path_along_best_axis_1e-16_ohm_m2": 41.1, "resistivity_times_mean_free_path_along_worst_axis_1e-16_ohm_m2": 60.2}, "ground_state": {"method": "r²SCAN", "program": "dft", "energy_above_hull_meV_per_atom": 28, "magnetic_order": "none"}, "notes_on_the_results": {"notes": ["The plasma frequency is 1.91 eV along b, 1.67 at 5° from a and 1.46 at 5° from the normal to the ab plane, with a root mean square of 1.69. On their own k-mesh, these sums have 0.66 states per eV and atom at the Fermi level.", "The resistivity times λ is 41.1 × 10⁻¹⁶ Ω m² along b, 48.8 at 6° from a and 60.2 at 6° from the normal to the ab plane, with a harmonic mean of 48.8."]}, "run_times": {"this_property": ["r²SCAN single point with band energies, 11 runs (20 atoms, 60 k-points): from 30 s (bands at 33 k-points) to 4.5 min (bands at 470 k-points) on 16 vCPUs, summing to 26 min.", "BoltzTraP2, band interpolation and Boltzmann transport, 5 runs (20 atoms): from 2 s (12 bands, 194 irreducible k-points) to 9 s (12 bands, 1,410 irreducible k-points) on 4 vCPUs (Intel Xeon), summing to 23 s.", "Together these used 7.0 vCPU-hours."]}}